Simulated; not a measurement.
{"formula": "La4Zn2GaAl", "space_group": "R-3m", "property": "Bader charges", "method": {"name": "r²SCAN, with Bader's analysis of the density", "program": "our DFT code", "known_error": "In our tests on over 100 crystals, our DFT code's and VASP's mean charges of an element differed by 0.01 e in the median, and by about 0.3 e at most, in perchlorates, where our DFT code's match a calculation with all the electrons."}, "notes": ["A Bader charge is not an oxidation state: in a salt it's usually smaller, and in an alloy it also counts how the atoms share the space.", "Our own script averages the atoms' charges, and gives any maximum of the density on a bond between two like atoms of a non-metal or metalloid to those atoms.", "Electrons between the atoms, as in an electride, count as an atom's unless the density has a maximum there."], "structure": {"cell": {"a": 5.343, "c": 26.202}, "sites": [["La", "6c", 0, 0, 0.1233], ["La", "6c", 0, 0, 0.3734], ["Zn", "6c", 0, 0, 0.246], ["Ga", "3a", 0, 0, 0], ["Al", "3b", 0, 0, 0.5]], "relaxed_in": "r²SCAN", "starting_structure": "a calculated one from the Alexandria database"}, "values": {"mean_charges_e": {"La": 1.14, "Zn": -0.9, "Ga": -1.51, "Al": -1.27}, "mean_basin_volumes_Å3": {"La": 25.5, "Zn": 26.0, "Ga": 31.1, "Al": 31.0}}, "ground_state": {"method": "r²SCAN", "program": "our DFT code", "energy_above_hull_meV_per_atom": 32, "magnetic_order": "none"}, "run_times": {"this_property": ["Our DFT code, r²SCAN single point with Bader charges (8 atoms, 500 k-points): 28 s on 4 vCPUs (AMD EPYC)."]}}